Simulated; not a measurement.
{"formula": "Na3Tl3CaBr8", "space_group": "R-3m", "property": "orbital make-up of the electronic states", "method": {"name": "r²SCAN+rVV10, with Löwdin's projections of the states", "program": "our DFT code", "known_error": "In our tests on 61 crystals, our DFT code and VASP agreed within 0.05 eV on a centre and 1 point on a share nine times in ten, but another choice of orbitals often changes a share by 10 to 60% of itself, and typically moves a centre by 0.1 eV, or by 0.3 for an early metal's d and 0.7 for a metal's p."}, "notes": ["Our DFT code projects the states on free atoms' orbitals, made orthogonal by Löwdin's method, and our own script averages over energy, so counts and shares are approximate.", "A shell's centre is the mean energy of the middle 80% of its filled states, over all its element's atoms, and its marks are the means around their 10% and 90% points. Its count includes its share of the bonds, so a formally empty shell has one too.", "Energies are from the valence-band top, and states are counted down to −17 eV. A shell may have gaps between its marks, so its centre is a mean and needn't be a level. Weight in a distant band can pull a mark far out, and the centre too.", "The shares of the highest filled and the lowest empty state are means over any states that are degenerate with them. Those within 0.3 eV can differ, since a flatter band nearby can outweigh that state.", "The rest of the states lies in shells that aren't named, such as most elements' outer s, or in no orbital, as between the atoms. Most metals' empty p shells aren't projected on, so their neighbours' counts and shares take in part of that weight.", "The empty d shell of Ca is projected on for the shares, and not for the counts.", "The d shell of Ca is wide enough to take in part of the neighbours' states, so its weight in the filled states can be too high.", "These states are calculated without spin–orbit coupling, which would split Br 4p and Tl 6p.", "The remaining notes are on the crystal's structure and ground state.", "Without spin–orbit coupling, the gap in r²SCAN+rVV10 of a halide of Tl or Pb is typically about 10% too narrow.", "With spin–orbit coupling a gap in r²SCAN+rVV10 is usually too narrow, so it needn't be nearer the real one than the gap without."], "values": {"filled_shells": {"Tl 6s": {"electrons_per_atom": 1.9, "centre_eV": -3.59, "lower_mark_eV": -4.8, "upper_mark_eV": -0.5}, "Tl 6p": {"electrons_per_atom": 0.8, "centre_eV": null, "lower_mark_eV": null, "upper_mark_eV": -1.6}, "Br 4p": {"electrons_per_atom": 5.6, "centre_eV": -1.77, "lower_mark_eV": -2.9, "upper_mark_eV": -0.9}}, "shares_within_0.3_eV_of_the_valence_band_top_percent": {"Br 4p": 74, "Tl 6s": 24, "the rest": 1}, "shares_within_0.3_eV_of_the_conduction_band_bottom_percent": {"Tl 6p": 73, "Br 4p": 15, "the rest": 11}, "shares_of_the_highest_filled_state_percent": {"Br 4p": 76, "Tl 6s": 24, "the rest": 1}, "shares_of_the_lowest_empty_state_percent": {"Tl 6p": 74, "Br 4p": 15, "the rest": 11}}, "structure": {"cell": {"a": 8.522, "c": 23.006}, "sites": [["Na", "9d", 0.5, 0, 0.5], ["Tl", "9e", 0.5, 0, 0], ["Ca", "3b", 0, 0, 0.5], ["Br", "6c", 0, 0, 0.2379], ["Br", "18h", 0.1631, 0.8369, 0.5703]], "relaxed_in": "r²SCAN+rVV10", "starting_structure": "a calculated one from the Alexandria database"}, "ground_state": {"method": "r²SCAN+rVV10", "program": "our DFT code", "energy_above_hull_meV_per_atom": 31, "magnetic_order": "none"}, "notes_on_the_results": {"notes": ["Part of Tl 6p lies far down, among the s bands, which pull its lower mark down to −13.9 eV, and can pull its centre too, which comes out at −4.13 eV, so neither is given as a value."]}, "run_times": {"this_property": ["Our DFT code, r²SCAN+rVV10 single point with density of states, 2 runs (15 atoms, 4×4×4 k-mesh, 8×8×8 k-mesh for the density of states): 41 to 48 s each on 16 vCPUs (Intel Xeon).", "Of these, the runs added for the analysis of the shells (methods run: r²SCAN+rVV10) used 11 vCPU-minutes.", "Of these, the runs added for the analysis of the band edges (methods run: r²SCAN+rVV10) used 13 vCPU-minutes.", "A calculation may also rest on runs that weren't added for it."]}}